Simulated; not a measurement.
{"formula": "LaMgAu4Sn2", "space_group": "R-3m", "property": "relaxed structure and formation energy", "method": {"name": "r²SCAN", "program": "dft", "known_error": "On alloys and other crystals with few anions or none in our tests, it missed measured formation enthalpies by 0.05 eV per atom and volumes by 1.5% on average. Its competing phases and elements may have used any of our builds. Put on one zero, their energies agreed within 0.13 meV per atom in nine of ten, but about one magnetic run in fifty ended in another state."}, "notes": ["A learned potential took the relaxation's first steps, and DFT finished it. No distortion of lower symmetry was looked for, except any that an order of spins or orbitals brings, so the crystal may be unstable against one.", "The values with spin–orbit coupling rest on a further run, with no atom moved. All the others leave it out.", "The hull is built from a list of measured and predicted phases of these elements, in the same method. Most of those were relaxed by a learned potential and then loosely by DFT, which in a few left the potential's cell as it was.", "In our tests the cohesive energies of 22 transition metals missed by 0.4 eV per atom on average, and a compound carries its elements' errors in proportion.", "The states at the Fermi level are averaged over about 0.1 eV.", "A label such as Au1 counts that element's sites, in the structure's order.", "The formation energy is relative to double hcp La, hcp Mg, fcc Au and grey Sn.", "Our list of phases has no other structure of this formula, so none was compared.", "r²SCAN puts grey tin, the reference for Sn, about 0.1 eV per atom too far below white tin, the metal (against the real difference in Mehl et al., arXiv:2010.07168). So a metal's formation energy can be about 0.1 eV too high for each Sn atom, as our fit to measured intermetallics also finds, with a wide scatter. That changes its energy above the hull only where elemental Sn is a competing phase."], "structure": {"cell": {"a": 4.742, "c": 26.677}, "sites": [["La", "3a", 0, 0, 0], ["Mg", "3b", 0, 0, 0.5], ["Au", "6c", 0, 0, 0.142], ["Au", "6c", 0, 0, 0.3951], ["Sn", "6c", 0, 0, 0.2483]], "relaxed_in": "r²SCAN", "before_relaxation": {"source": "a calculated one from the Alexandria database", "space_group": "R-3m", "cell": {"a": 4.812, "c": 26.346}, "sites": [["La", "3a", 0, 0, 0], ["Mg", "3b", 0, 0, 0.5], ["Au", "6c", 0, 0, 0.1389], ["Au", "6c", 0, 0, 0.3929], ["Sn", "6c", 0, 0, 0.2492]]}}, "values": {"formation_energy_eV_per_atom": -0.554, "energy_above_hull_meV_per_atom": 44, "cohesive_energy_eV_per_atom": 3.79, "band_gap_eV": 0.0, "states_at_fermi_level_per_eV_per_atom": 0.32, "unenhanced_sommerfeld_coefficient_mJ_per_K2_per_mol_of_atoms": 0.75, "density_g_per_cm3": 11.39, "volume_Å3_per_atom": 21.65, "magnetic_order": "none", "formation_energy_with_spin_orbit_eV_per_atom": -0.557, "band_gap_with_spin_orbit_eV": 0.0, "states_at_fermi_level_with_spin_orbit_per_eV_per_atom": 0.33, "dimensions_of_bonding": 3, "is_polar": false, "nearest_neighbours_Å": {"Mg–Au": 2.8, "Au–Sn": 2.81, "La–Au": 3.2}, "neighbours": {"La": "8 Au (6 at 3.20 and 2 at 3.79 Å) and 6 Sn at 3.56 Å", "Mg": "8 Au (2 at 2.80 and 6 at 2.82 Å) [cube]", "Au1": "3 Mg at 2.82 Å, 4 Sn (1 at 2.84 and 3 at 3.13 Å), 6 Au (3 at 3.04 and 3 at 3.48 Å) and 1 La at 3.79 Å", "Au2": "1 Mg at 2.80 Å, 3 Sn at 2.81 Å, 3 La at 3.20 Å and 3 Au at 3.48 Å", "Sn": "7 Au (3 at 2.81, 1 at 2.84 and 3 at 3.13 Å), 3 Mg at 3.50 Å and 3 La at 3.56 Å"}, "lowest_mixture_of_other_formulas": [{"formula": "LaAu2Sn2", "space_group": "P2_1/m", "share_of_atoms": 0.36, "formation_energy_eV_per_atom": -0.669, "structure_is_from": "our own calculations"}, {"formula": "MgAuSn", "space_group": "F-43m", "share_of_atoms": 0.318, "formation_energy_eV_per_atom": -0.473, "structure_is_from": "the Materials Project"}, {"formula": "La14Au51", "space_group": "P-6", "share_of_atoms": 0.246, "formation_energy_eV_per_atom": -0.712, "structure_is_from": "the Materials Project"}, {"formula": "MgAu3", "space_group": "Cmcm", "share_of_atoms": 0.076, "formation_energy_eV_per_atom": -0.408, "structure_is_from": "the Materials Project"}], "energy_above_that_mixture_meV_per_atom": 44}, "notes_on_the_results": {"notes": ["No lower state came from starting with parallel spins."]}, "run_times": {"relaxation_and_ground_state": ["The learned potential PET-MAD, first guess at the structure, which DFT may not use (8 atoms): 11 s on 4 vCPUs (Intel Xeon).", "r²SCAN single point, 5 runs (8 atoms): from 9 s (50 k-points, spin-polarised) to 15 s (242 k-points, spin-polarised, light settings) on 4 vCPUs (AMD EPYC), summing to 62 s.", "r²SCAN relaxation, 2 runs (8 atoms, 5 steps): 11 s (256 k-points) and 12 s (578 k-points) on 16 vCPUs (AMD EPYC).", "r²SCAN single point with band energies (8 atoms, 338 k-points, bands at 154 k-points): 11 s on 16 vCPUs (AMD EPYC).", "r²SCAN single point with density of states (8 atoms, 108 k-points, 864-point k-mesh for the density of states): 22 s on 4 vCPUs (AMD EPYC).", "r²SCAN+SOC single point with density of states (8 atoms, 108 k-points, 864-point k-mesh for the density of states): 18 s on 16 vCPUs (AMD EPYC).", "Together these used 20 vCPU-minutes."]}}